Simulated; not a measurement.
{"material": "amorphous Si₅₈Al₃₃Ti₉ oxide", "nominal_atomic_percent": {"Al": 11.64, "O": 64.73, "Si": 20.46, "Ti": 3.17}, "how_its_cells_were_made": "The learned potential PET-MAD-S 1.6 cooled 6 melts of about 102 atoms (starting temperature 4000 to 4300 K) at 88 to 95 K/ps, with its pressure corrected to DFT's, to 45% of their starting temperature, and then to 300 K in a few ps. VASP, in r²SCAN+rVV10 without spin, then relaxed each glass's atoms and volume at 0 K. Springs kept the hot anions from pairing. So fast a quench leaves more disorder than a real glass has, and the composition may really crystallise or unmix.", "cell": "Number 3 of 6. One cell's values scatter about the glass's.", "atoms_in_the_cell": {"Al": 12, "O": 66, "Si": 21, "Ti": 3}, "structure": {"method": "A learned potential's quench, last relaxed in r²SCAN+rVV10 by our DFT code.", "cubic_cell_side_angstrom": 11.315, "positions_angstrom": {"Al": [[8.98, 1.05, 4.53], [11.07, 0.67, 9.15], [2.13, 11.04, 6.96], [1.02, 1.75, 5.58], [2.85, 8.68, 11.22], [2.55, 8.37, 8.42], [8.85, 9.95, 7.93], [3.74, 2.28, 5.18], [7.8, 9.9, 5.36], [5.27, 9.39, 1.72], [9.69, 4.92, 9.15], [7.75, 8.56, 1.14]], "O": [[1.22, 9.32, 0.83], [9.07, 8.83, 6.58], [3.31, 4.92, 10.24], [4.61, 2.6, 9.41], [6.93, 6.07, 4.01], [7.18, 5.18, 1.1], [8.6, 0.44, 0.43], [5.42, 6.33, 10.93], [5.53, 6.29, 6.14], [9.37, 6.6, 8.98], [8.89, 8.73, 2.42], [10.73, 6.67, 6.74], [9.41, 0.38, 8.27], [0.92, 11.24, 5.49], [6.21, 7.76, 1.67], [2.78, 1.24, 6.25], [10.72, 8.21, 10.6], [3.64, 7.69, 9.68], [8.78, 3.57, 3.49], [2.99, 7.0, 0.63], [0.02, 7.67, 2.53], [4.37, 3.83, 5.59], [2.48, 8.38, 2.89], [4.55, 4.81, 8.0], [6.7, 3.97, 6.7], [2.5, 5.48, 3.68], [0.37, 10.17, 3.18], [4.9, 1.37, 4.26], [7.29, 0.11, 4.46], [4.04, 9.63, 0.61], [6.82, 3.61, 10.27], [9.1, 1.18, 2.83], [2.07, 2.93, 4.57], [6.18, 1.0, 10.78], [9.26, 4.58, 10.77], [9.52, 7.25, 4.51], [10.74, 1.82, 4.57], [0.07, 8.82, 5.4], [1.72, 6.93, 7.95], [8.43, 2.01, 6.22], [6.94, 1.67, 8.43], [8.94, 3.74, 8.13], [6.82, 8.5, 5.13], [2.32, 3.34, 8.46], [6.77, 10.03, 0.83], [8.11, 2.8, 0.99], [0.92, 0.04, 8.11], [9.61, 10.7, 4.93], [2.93, 9.56, 7.27], [5.3, 10.21, 3.23], [9.34, 6.0, 2.43], [8.65, 9.15, 9.36], [1.41, 5.1, 6.04], [10.66, 2.39, 1.4], [0.32, 2.65, 6.87], [6.4, 0.94, 2.08], [0.12, 4.42, 3.77], [11.28, 2.37, 9.46], [8.29, 7.5, 11.27], [4.65, 7.44, 3.97], [11.01, 10.9, 10.52], [1.73, 9.17, 9.85], [0.13, 4.8, 8.39], [4.72, 5.64, 2.04], [7.59, 10.84, 6.97], [9.0, 4.79, 5.72]], "Si": [[9.23, 7.8, 10.02], [5.99, 7.15, 4.83], [8.28, 3.75, 6.69], [11.21, 10.29, 4.72], [0.36, 9.49, 10.71], [6.98, 0.34, 0.69], [6.15, 2.25, 9.75], [9.2, 1.67, 1.31], [10.18, 7.86, 5.87], [0.74, 5.92, 7.26], [5.9, 0.36, 3.53], [8.06, 1.02, 7.52], [3.84, 6.38, 10.65], [7.89, 4.11, 0.1], [1.55, 4.51, 4.54], [5.27, 4.74, 6.55], [1.06, 8.9, 2.42], [3.71, 3.9, 9.03], [5.94, 6.18, 1.15], [0.72, 3.18, 8.31], [9.79, 7.47, 2.85]], "Ti": [[10.47, 2.99, 3.16], [3.44, 6.72, 2.82], [8.56, 5.31, 3.97]]}}, "density": {"method": "The volume that VASP's r²SCAN+rVV10 gave after the learned potential's quench.", "known_error": "It was 4% from the measured density (root mean square) in 45 oxide glasses and dense films.", "g_per_cm3": 2.42}, "thermal_conductivity": {"method": "Calculated by the harmonic theory of Allen and Feldman, in r²SCAN+rVV10 without spin, by our plane-wave PAW DFT code. That relaxed the cell's atoms again at its volume, to 0.003 eV/Å, and found its force constants by perturbation theory, at 500 eV and Γ. They were interpolated to 4×4×4 wavevectors, with the long-ranged forces of the Born charges. A mode's diffusivity sums its couplings to the others by the heat flux, and we gave that sum's delta function a Gaussian's standard deviation of 1.4 meV, which is four spacings of the lower half of the modes. The modes have Bose–Einstein statistics, and the structure is frozen at every temperature. Anharmonicity, the long free paths of sound waves, any electrons' heat and a film's interfaces are left out.", "known_error": "It usually reads low, and it failed its check on films. For about 55 bulk oxide glasses at room temperature, it gave a median 0.8 of the measured value, and 0.65 to 1.1 for eight in ten. About a quarter of those were measured as diffusivities, which we multiplied by our own heat capacities. For 19 oxide and nitride films the median was 0.8 too, but that range was 0.5 to 1.6, and it predicted the changes between one laboratory's films no better than assuming none. In–Zn and In–Ga–Zn oxides read 0.45 to 0.75, and no oxide of Hf or Zr could be checked. Other temperatures are nearly unchecked, and the cold values can be much lower still, as Si₃N₄'s was at 100 K.", "at_300_k_w_per_m_k": 0.9, "along_x_y_and_z_at_300_k_w_per_m_k": [0.875, 0.991, 0.834], "by_temperature_w_per_m_k": {"100 K": 0.426, "150 K": 0.606, "200 K": 0.735, "250 K": 0.829, "300 K": 0.9, "400 K": 0.996, "500 K": 1.06, "600 K": 1.09}}, "dielectric_response": {"method": "Perturbation theory in r²SCAN+rVV10 by our DFT code, on a shifted 2×2×2 mesh, with the ions' part from the harmonic modes at Γ. One soft mode can dominate that part in a cell.", "known_error": "These weren't themselves checked against measurements. In 356 oxide cells both constants were a median 2% above those of a method in VASP, whose static constant erred by about 25% against measured oxides. That one was 1.6 to 1.8 times too high for five of nine films with much La or Zr, and only 0.4 to 0.6 of the four highest measured constants, those of Nb₂O₅, SrTa₂O₆, LaLuO₃ and a bismuth borate.", "electronic_dielectric_constant": 2.4, "static_dielectric_constant": 5.2, "mean_born_charges_e": {"Al": 2.69, "O": -1.7, "Si": 3.26, "Ti": 3.86}}, "run_times": ["r²SCAN+rVV10 relaxation, perturbation theory with a field and Allen–Feldman sums in our DFT code (102 atoms): 511 s on 16 vCPUs (AMD EPYC)."]}